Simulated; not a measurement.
{"formula": "MnSb", "space_group": "Pmma", "property": "altermagnetism and spin splitting", "method": {"name": "r²SCAN", "program": "dft", "known_error": "Its classing of a given order agreed with a second analysis for all 137 antiferromagnets in our tests, so it is as sure as the calculated order and structure."}, "notes": ["These values belong to the calculated collinear order, which may well not be the real one, and another order would have others.", "The values leave out spin–orbit coupling.", "The remaining notes are on the crystal's structure and ground state.", "r²SCAN can give a metal moments that are too large, or that the real one lacks, and can choose the wrong order.", "r²SCAN's large moments on Mn made several metals' volumes over 5% too large in our tests."], "structure": {"cell": {"a": 5.456, "b": 4.284, "c": 7.549}, "sites": [["Mn", "2a", 0, 0, 0], ["Mn", "2f", 0.25, 0.5, 0.1919], ["Sb", "2e", 0.25, 0, 0.4037], ["Sb", "2f", 0.25, 0.5, 0.8219]], "relaxed_in": "r²SCAN", "starting_structure": "a calculated one from the Open Quantum Materials Database"}, "values": {"is_altermagnet": false, "largest_spin_moment_within_a_sphere_μB": 3.93, "best_other_order_less_best_altermagnet_meV_per_magnetic_atom": -89}, "measured": ["Measured on MnSb (P63/mmc): ordered moment 3.3 μB (powder, for Mn, 293 K, form factor extrapolated to H = 0, neutron diffraction)."], "ground_state": {"method": "r²SCAN", "program": "dft", "energy_above_hull_meV_per_atom": 137, "magnetic_order": "antiferromagnetic"}, "notes_on_the_results": {"notes": ["In the calculated order, spins are parallel out to 2.73 Å, and opposed in all of the Mn1–Mn2 pairs at 2.92 Å and in none of the Mn2–Mn2 pairs at 3.98 Å. An element's sites are numbered as they come in the structure. The real crystal's pattern can be another.", "It isn't an altermagnet, since a translation takes one spin's atoms to the other's, which makes the two spins' bands the same at every k-point. Of the orders that were searched, the best altermagnet lies 89 meV per Mn higher. That compares the best order of each sort on the structure and k-points of the search's rougher runs, and so leaves out what each gains by relaxing.", "The remaining notes are on the crystal's structure and ground state.", "The crystal lies 137 meV per atom above another structure of this formula, in space group P6_3/mmc."]}}